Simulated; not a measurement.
{"formula": "C8H8K2O8Zn", "space_group": "C2/c", "property": "phonon spectrum", "method": {"name": "harmonic phonons by finite displacements in r²SCAN+rVV10", "program": "The DFT code for the forces and phonopy 4.13 for the interpolation, with our own scripts for the force constants and sums", "known_error": "In our tests of r²SCAN on insulators without moments, the highest optical frequency at Γ, without any longitudinal shift, was typically 1.3% from the measured one (91 crystals) and the entropy at 298 K 1.2% (62), with nine in ten within about 6 and 4%, but one soft polar mode was 30% too low."}, "notes": ["The force constants are from frozen waves at 6 distinct wavevectors, on a superlattice that is at least 14 Å across.", "The LO–TO splitting is from Born charges and ε∞ found by perturbation theory with r²SCAN.", "The sums over the modes are given whether or not the crystal survives to each temperature, and leave out anharmonicity and thermal expansion.", "An instability between the calculated wavevectors could be missed, as could a weak one to a uniform strain.", "The Debye temperature is that of a Debye spectrum with the same mean frequency, and can lie far from the usual one, which rests on the sound waves.", "The dispersion's lines are in the reciprocal axes of the conventional cell, and run from Γ up to the wave that doubles the primitive cell. A point with * is interpolated, which is least sure for the lowest branches, and can make a real mode imaginary. At ζ = 0 the longitudinal modes have their shift for that direction. Only the lowest and the highest modes are listed, and … stands for the rest.", "A negative frequency is an imaginary one.", "Wavevectors q are in the reciprocal axes of the conventional cell. After ≡ comes the shortest equivalent one.", "The remaining notes are on the crystal's structure and ground state.", "The gap in r²SCAN+rVV10 is typically 20 to 30% too narrow, by our tests."], "caution": "Some of these results are doubtful; see the notes after them.", "structure": {"cell": {"a": 9.197, "b": 21.076, "c": 7.4, "beta": 124.32}, "sites": [["K", "4e", 0, 0.0338, 0.25], ["K", "4e", 0, 0.4511, 0.25], ["Zn", "4e", 0, 0.8621, 0.25], ["H", "8f", 0.1108, 0.3574, 1.0013], ["H", "8f", 0.121, 0.3018, 0.4721], ["H", "8f", 0.1588, 0.3119, 0.8434], ["H", "8f", 0.1659, 0.2075, 0.2969], ["C", "8f", 0.0963, 0.356, 0.8443], ["C", "8f", 0.1773, 0.1728, 0.5729], ["C", "8f", 0.199, 0.4116, 0.8396], ["C", "8f", 0.2482, 0.2151, 0.4745], ["O", "8f", 0.09, 0.1997, 0.6379], ["O", "8f", 0.1344, 0.446, 0.6754], ["O", "8f", 0.1451, 0.0783, 0.9888], ["O", "8f", 0.2048, 0.1145, 0.5849]], "relaxed_in": "r²SCAN+rVV10", "starting_structure": "a measured one from the Crystallography Open Database"}, "values": {"has_imaginary_modes": null, "highest_frequency_cm-1": 3089, "optical_frequencies_at_gamma_cm-1": [34, 44, 60, 65, 67, 71, 75, 77, 83, 87, 92, 93, 98, 100, 101, 107, 108, 110, 114, 117, 117, 124, 129, 131, 138, 139, 144, 144, 148, 153, 157, 157, 162, 164, 167, 168, 168, 175, 184, 189, 191, 192, 198, 201, 202, 204, 212, 272, 277, 288, 296, 312, 322, 322, 325, 341, 344, 389, 390, 440, 442, 458, 465, 547, 548, 553, 556, 576, 576, 604, 604, 606, 607, 619, 622, 689, 689, 689, 690, 700, 704, 761, 764, 807, 812, 896, 897, 899, 900, 944, 948, 956, 962, 968, 969, 997, 997, 1037, 1038, 1075, 1075, 1094, 1095, 1168, 1178, 1194, 1194, 1239, 1240, 1243, 1245, 1294, 1294, 1300, 1303, 1326, 1327, 1352, 1356, 1391, 1398, 1398, 1403, 1408, 1412, 1424, 1427, 1428, 1430, 1437, 1440, 1441, 1448, 1462, 1469, 1589, 1591, 1606, 1612, 1617, 1617, 1629, 1657, 3003, 3004, 3015, 3016, 3026, 3027, 3030, 3032, 3058, 3060, 3076, 3076, 3076, 3079, 3089, 3089], "frequencies_at_zone_boundary_cm-1": {"q = (1, 0, 0) ≡ (0, 1, 0)": [2, 21, 33, 41, 48, 57, 60, 64, 64, 74, 76, 78, 82, 88, 89, 94, 98, 106, 106, 109, 111, 119, 119, 122, 122, 131, 132, 140, 140, 143, 147, 148, 157, 157, 159, 161, 166, 166, 169, 171, 177, 183, 188, 192, 193, 195, 202, 202, 206, 221, 277, 278, 290, 294, 312, 323, 323, 324, 344, 347, 389, 390, 441, 442, 458, 465, 547, 548, 553, 556, 575, 579, 604, 604, 607, 607, 619, 623, 689, 689, 690, 690, 700, 705, 761, 764, 807, 812, 896, 897, 900, 902, 944, 949, 956, 962, 968, 968, 997, 997, 1037, 1038, 1075, 1075, 1094, 1095, 1168, 1178, 1194, 1194, 1239, 1241, 1244, 1245, 1294, 1295, 1300, 1303, 1326, 1327, 1352, 1356, 1391, 1397, 1398, 1404, 1408, 1412, 1426, 1427, 1428, 1430, 1440, 1440, 1441, 1448, 1462, 1469, 1589, 1590, 1606, 1615, 1617, 1618, 1655, 1658, 3003, 3004, 3015, 3016, 3026, 3027, 3030, 3032, 3058, 3060, 3076, 3076, 3076, 3079, 3089, 3089], "q = (1/2, 1/2, 1/2)": [30, 41, 44, 46, 53, 58, 62, 67, 71, 74, 76, 82, 84, 85, 92, 92, 96, 100, 106, 113, 115, 117, 117, 122, 125, 128, 130, 131, 139, 139, 150, 150, 153, 156, 160, 161, 166, 166, 171, 172, 177, 183, 188, 194, 200, 202, 202, 203, 209, 212, 269, 272, 294, 296, 315, 317, 323, 324, 339, 347, 390, 391, 441, 441, 461, 464, 548, 549, 554, 556, 576, 577, 602, 605, 607, 610, 620, 622, 688, 688, 690, 690, 700, 705, 763, 764, 807, 812, 897, 898, 899, 899, 944, 948, 957, 961, 968, 968, 996, 997, 1038, 1039, 1074, 1075, 1095, 1095, 1169, 1177, 1194, 1194, 1240, 1240, 1243, 1245, 1294, 1294, 1300, 1303, 1326, 1326, 1353, 1356, 1395, 1400, 1401, 1413, 1415, 1421, 1423, 1423, 1424, 1427, 1431, 1432, 1452, 1453, 1461, 1468, 1593, 1595, 1609, 1610, 1627, 1627, 1638, 1639, 3003, 3004, 3015, 3016, 3026, 3027, 3030, 3032, 3058, 3060, 3075, 3076, 3076, 3079, 3089, 3089], "q = (1/2, 1/2, 0)": [32, 39, 52, 55, 57, 64, 66, 71, 74, 76, 78, 78, 89, 90, 94, 94, 100, 102, 104, 108, 113, 114, 117, 120, 126, 131, 134, 136, 139, 142, 144, 145, 151, 156, 158, 159, 161, 163, 168, 170, 179, 183, 183, 187, 201, 202, 204, 210, 214, 216, 271, 278, 294, 296, 311, 315, 332, 334, 343, 344, 389, 390, 434, 435, 461, 461, 548, 548, 555, 555, 576, 576, 604, 604, 608, 611, 621, 622, 688, 688, 691, 691, 702, 702, 762, 762, 810, 810, 898, 898, 899, 899, 946, 946, 960, 960, 968, 968, 997, 997, 1038, 1038, 1074, 1074, 1095, 1095, 1173, 1173, 1195, 1195, 1239, 1239, 1244, 1244, 1302, 1302, 1303, 1307, 1322, 1323, 1355, 1355, 1397, 1397, 1407, 1407, 1410, 1414, 1418, 1419, 1435, 1436, 1439, 1443, 1452, 1452, 1456, 1456, 1592, 1596, 1612, 1615, 1616, 1623, 1634, 1649, 3004, 3004, 3016, 3016, 3027, 3027, 3031, 3031, 3060, 3060, 3076, 3076, 3078, 3078, 3089, 3089], "q = (1, 0, 1/2) ≡ (0, 1, 1/2)": [40, 40, 55, 55, 65, 65, 70, 70, 72, 72, 82, 82, 86, 86, 90, 90, 92, 92, 105, 105, 116, 116, 119, 119, 131, 131, 138, 138, 145, 145, 146, 146, 155, 155, 156, 156, 160, 160, 163, 163, 174, 174, 193, 193, 201, 201, 207, 207, 219, 219, 272, 272, 298, 298, 313, 313, 327, 327, 343, 343, 390, 390, 434, 434, 461, 461, 547, 547, 555, 555, 576, 576, 604, 604, 609, 609, 622, 622, 688, 688, 690, 690, 702, 702, 762, 762, 810, 810, 898, 898, 899, 899, 946, 946, 959, 959, 968, 968, 996, 996, 1038, 1038, 1074, 1074, 1095, 1095, 1173, 1173, 1195, 1195, 1240, 1240, 1244, 1244, 1301, 1301, 1305, 1305, 1321, 1321, 1354, 1354, 1400, 1400, 1406, 1406, 1418, 1418, 1421, 1421, 1427, 1427, 1431, 1431, 1456, 1456, 1458, 1458, 1595, 1595, 1610, 1610, 1616, 1616, 1647, 1647, 3004, 3004, 3016, 3016, 3026, 3026, 3031, 3031, 3060, 3060, 3076, 3076, 3078, 3078, 3089, 3089], "q = (0, 0, 1/2)": [41, 41, 51, 51, 66, 66, 72, 72, 73, 73, 76, 76, 90, 90, 92, 92, 102, 102, 108, 108, 111, 111, 119, 119, 127, 127, 137, 137, 140, 140, 144, 144, 150, 150, 159, 159, 162, 162, 170, 170, 180, 180, 185, 185, 198, 198, 207, 207, 222, 222, 271, 271, 298, 298, 314, 314, 326, 326, 344, 344, 390, 390, 434, 434, 461, 461, 547, 547, 555, 555, 576, 576, 604, 604, 609, 609, 622, 622, 688, 688, 690, 690, 702, 702, 762, 762, 810, 810, 898, 898, 899, 899, 946, 946, 959, 959, 968, 968, 996, 996, 1038, 1038, 1074, 1074, 1095, 1095, 1173, 1173, 1195, 1195, 1240, 1240, 1244, 1244, 1302, 1302, 1304, 1304, 1321, 1321, 1354, 1354, 1399, 1399, 1406, 1406, 1419, 1419, 1421, 1421, 1429, 1429, 1431, 1431, 1456, 1456, 1458, 1458, 1596, 1596, 1610, 1610, 1615, 1615, 1648, 1648, 3004, 3004, 3016, 3016, 3027, 3027, 3031, 3031, 3060, 3060, 3076, 3076, 3078, 3078, 3089, 3089]}, "dispersion_cm-1": {"(ζ, 0, 0)": {"ζ = 0": [0, 0, 0, 34, 44, 62, 65, 67, 71, 77, 78, 83, 87, 93, 93, 98, 100, "…", 3060, 3076, 3076, 3077, 3079, 3089, 3089], "ζ = 1/2*": [28, 47, 48, 53, 60, 64, 65, 71, 73, 75, 77, 80, 86, 93, 94, "…", 3059, 3059, 3076, 3076, 3078, 3078, 3089, 3089], "ζ = 1": [2, 21, 33, 41, 48, 57, 60, 64, 64, 74, 76, 78, 82, 88, 89, "…", 3060, 3076, 3076, 3076, 3079, 3089, 3089]}, "(0, ζ, 0)": {"ζ = 0": [0, 0, 0, 34, 44, 60, 65, 67, 71, 75, 77, 83, 87, 92, 93, 98, 100, "…", 3060, 3076, 3076, 3076, 3079, 3089, 3089], "ζ = 1/2*": [-2, 16, 28, 31, 44, 60, 63, 67, 68, 72, 78, 81, 84, 88, 91, "…", 3060, 3076, 3076, 3076, 3079, 3089, 3089], "ζ = 1": [2, 21, 33, 41, 48, 57, 60, 64, 64, 74, 76, 78, 82, 88, 89, "…", 3060, 3076, 3076, 3076, 3079, 3089, 3089]}, "(0, 0, ζ)": {"ζ = 0": [0, 0, 0, 34, 44, 61, 65, 67, 71, 75, 77, 83, 87, 93, 93, 98, 100, "…", 3060, 3076, 3076, 3076, 3079, 3089, 3089], "ζ = 1/4*": [24, 32, 46, 50, 59, 65, 68, 71, 71, 77, 77, 85, 86, 89, 91, "…", 3076, 3077, 3079, 3089, 3089], "ζ = 1/2": [41, 41, 51, 51, 66, 66, 72, 72, 73, 73, 76, 76, 90, 90, 92, 92, 102, 102, 108, 108, 111, 111, 119, 119, 127, 127, 137, 137, 140, 140, "…", 3031, 3031, 3060, 3060, 3076, 3076, 3078, 3078, 3089, 3089]}}, "density_of_states": {"bin_width_cm-1": 200, "percent_of_modes": [28, 10, 6, 9, 9, 6, 8, 10, 4, 0, 0, 0, 0, 0, 0, 10]}, "mean_frequency_cm-1": 919, "mean_frequency_by_element_cm-1": {"K": 126, "Zn": 184, "H": 1658, "C": 899, "O": 490}, "debye_temperature_of_the_mean_frequency_K": 1763, "widest_gap_cm-1": 1345, "branch_groups": [{"branches": 50, "range_cm-1": [0, 227], "kinetic_energy_percent": {"O": 44, "K": 24, "C": 19}}, {"branches": 2, "range_cm-1": [269, 279], "kinetic_energy_percent": {"C": 39, "H": 37, "O": 19}}, {"branches": 2, "range_cm-1": [288, 301], "kinetic_energy_percent": {"O": 39, "C": 34, "Zn": 16, "H": 11}}, {"branches": 6, "range_cm-1": [308, 350], "kinetic_energy_percent": {"O": 53, "C": 23, "Zn": 17}}, {"branches": 2, "range_cm-1": [389, 391], "kinetic_energy_percent": {"O": 73, "C": 22}}, {"branches": 2, "range_cm-1": [434, 442], "kinetic_energy_percent": {"O": 73, "C": 17}}, {"branches": 2, "range_cm-1": [458, 465], "kinetic_energy_percent": {"O": 62, "C": 24}}, {"branches": 4, "range_cm-1": [547, 556], "kinetic_energy_percent": {"H": 36, "C": 36, "O": 28}}, {"branches": 2, "range_cm-1": [575, 579], "kinetic_energy_percent": {"C": 46, "H": 30, "O": 24}}, {"branches": 4, "range_cm-1": [602, 611], "kinetic_energy_percent": {"C": 43, "O": 32, "H": 25}}, {"branches": 2, "range_cm-1": [619, 623], "kinetic_energy_percent": {"H": 40, "C": 38, "O": 22}}, {"branches": 4, "range_cm-1": [688, 691], "kinetic_energy_percent": {"C": 48, "O": 38, "H": 14}}, {"branches": 2, "range_cm-1": [700, 706], "kinetic_energy_percent": {"O": 62, "C": 32}}, {"branches": 2, "range_cm-1": [761, 764], "kinetic_energy_percent": {"O": 58, "C": 34}}, {"branches": 2, "range_cm-1": [807, 812], "kinetic_energy_percent": {"H": 50, "C": 43}}, {"branches": 4, "range_cm-1": [896, 902], "kinetic_energy_percent": {"O": 46, "C": 40, "H": 15}}, {"branches": 2, "range_cm-1": [944, 949], "kinetic_energy_percent": {"O": 54, "C": 37}}, {"branches": 4, "range_cm-1": [956, 969], "kinetic_energy_percent": {"C": 47, "O": 35, "H": 19}}, {"branches": 2, "range_cm-1": [996, 997], "kinetic_energy_percent": {"C": 46, "H": 38, "O": 16}}, {"branches": 2, "range_cm-1": [1037, 1039], "kinetic_energy_percent": {"C": 62, "H": 35}}, {"branches": 2, "range_cm-1": [1074, 1075], "kinetic_energy_percent": {"C": 58, "H": 39}}, {"branches": 2, "range_cm-1": [1094, 1095], "kinetic_energy_percent": {"C": 72, "H": 26}}, {"branches": 2, "range_cm-1": [1168, 1178], "kinetic_energy_percent": {"H": 79, "C": 20}}, {"branches": 2, "range_cm-1": [1193, 1195], "kinetic_energy_percent": {"H": 83, "C": 15}}, {"branches": 4, "range_cm-1": [1239, 1245], "kinetic_energy_percent": {"H": 69, "C": 28}}, {"branches": 4, "range_cm-1": [1294, 1307], "kinetic_energy_percent": {"H": 70, "C": 22}}, {"branches": 2, "range_cm-1": [1321, 1327], "kinetic_energy_percent": {"H": 53, "C": 33, "O": 14}}, {"branches": 2, "range_cm-1": [1352, 1356], "kinetic_energy_percent": {"H": 55, "C": 39}}, {"branches": 16, "range_cm-1": [1391, 1469], "kinetic_energy_percent": {"H": 50, "C": 36, "O": 13}}, {"branches": 8, "range_cm-1": [1589, 1658], "kinetic_energy_percent": {"C": 68, "O": 30}}, {"branches": 2, "range_cm-1": [3003, 3004], "kinetic_energy_percent": {"H": 94}}, {"branches": 2, "range_cm-1": [3015, 3016], "kinetic_energy_percent": {"H": 94}}, {"branches": 4, "range_cm-1": [3026, 3032], "kinetic_energy_percent": {"H": 94}}, {"branches": 2, "range_cm-1": [3058, 3060], "kinetic_energy_percent": {"H": 92}}, {"branches": 4, "range_cm-1": [3075, 3079], "kinetic_energy_percent": {"H": 91}}, {"branches": 2, "range_cm-1": [3089, 3089], "kinetic_energy_percent": {"H": 91}}], "zero_point_energy_meV_per_atom": 170.9, "vibrational_free_energy_meV_per_atom": {"50 K": 171, "100 K": 169, "200 K": 161, "298 K": 148, "600 K": 85, "1000 K": -40}, "vibrational_entropy_J_per_K_mol_atoms": {"50 K": 1.8, "100 K": 5.1, "200 K": 10.5, "298 K": 14.8, "600 K": 24.9, "1000 K": 34.6}, "isochoric_heat_capacity_J_per_K_mol_atoms": {"50 K": 3.2, "100 K": 6.3, "200 K": 9.5, "298 K": 11.9, "600 K": 17.2, "1000 K": 20.6}, "isochoric_specific_heat_at_298_K_J_per_g_K": 0.853, "mean_on_site_force_constant_N_per_m": {"K": 43, "Zn": 194, "H": 222, "C": 841, "O": 417}, "rms_displacement_along_one_axis_at_298_K_Å": null, "rms_displacement_along_one_axis_at_0_K_Å": null, "rms_displacement_by_axis_at_298_K_Å": null}, "ground_state": {"method": "r²SCAN+rVV10", "program": "dft", "energy_above_hull_meV_per_atom": 89, "magnetic_order": "none"}, "notes_on_the_results": {"notes": ["The mode of 2 cm⁻¹ at the zone-boundary point q = (1, 0, 0) ≡ (0, 1, 0) is within the calculation's noise of zero, and so might be imaginary.", "The optical frequencies at Γ are without the shift of the longitudinal modes, which takes none above the highest.", "The zone's boundary is listed only where a wave doubles the cell. The softest mode there has 36% of its kinetic energy on O, 24% on K, 19% on C and 19% on Zn.", "A mode at Γ or on the zone's boundary is too soft, beside the calculation's noise, to be sure of its frequency or that it's real, so the displacements are unsettled and may be far off, and the sums at 50 to 200 K are less sure than the rest."]}, "run_times": {"this_property": ["r²SCAN+rVV10 single point, 374 runs: from 8 s (54 atoms, 24 k-points) to 82 s (108 atoms, 12 k-points) on 16 vCPUs, summing to 3.4 h.", "r²SCAN DFPT permittivity and Born charges with their ground state (54 atoms, 20 k-points, further k-points of its own for the field's response): 65 s on 16 vCPUs (Intel Xeon).", "phonopy, phonon spectrum and thermal properties from given force constants (54 atoms): 1.8 min on 4 vCPUs (Intel Xeon).", "phonopy, phonon density of states from given force constants (54 atoms): 30 s on 4 vCPUs (Intel Xeon).", "phonopy, phonon dispersion from given force constants (54 atoms): 3 s on 4 vCPUs (Intel Xeon).", "Together these used 55 vCPU-hours."]}}